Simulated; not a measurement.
{"formula": "Y2NpPuO8", "space_group": "P-1", "property": "magnetic ordering temperature, exchange couplings and magnons", "method": {"name": "r²SCAN+U (U = 1 eV on Np and 1 eV on Pu) fit to collinear orders' energies, with a classical Monte Carlo", "program": "The DFT code and UppASD 6.0.2", "known_error": "Our tests had too few crystals with such spins to give its error."}, "notes": ["Because of the f moments of Np and Pu, none of the figures below is given as a value.", "The couplings are from the energies of collinear orders, with the relaxed crystal held. 22 runs were made, in cells of up to 24 atoms. The k-meshes have 60 to 120 points.", "The Curie–Weiss temperature is much rougher than an ordering temperature, and can have the wrong sign where couplings compete.", "With a U the couplings and magnons may still be too strong. Classical spins order too low, which can hide that in the temperature.", "The remaining notes are on the crystal's structure and ground state.", "The ground state's moments on neptunium and plutonium are the spins alone, without the orbital moments that spin–orbit coupling brings. The real moments on neptunium and plutonium, and their order, may be quite different, or they may vanish.", "An order of f orbitals can distort a crystal far more here than it really does.", "r²SCAN+U can choose the wrong magnetic order, or give one to a crystal that really has none."], "caution": "Some of these results are doubtful; see the notes after them.", "structure": {"cell": {"a": 3.786, "b": 5.335, "c": 7.566, "alpha": 86.71, "beta": 89.87, "gamma": 87.23}, "sites": [["Y", "2i", 0.4997, 0.5005, 0.2527], ["Np", "1a", 0, 0, 0], ["Pu", "1b", 0, 0, 0.5], ["O", "2i", 0.0214, 0.2356, 0.7624], ["O", "2i", 0.0208, 0.242, 0.2651], ["O", "2i", 0.4703, 0.7619, 0.9871], ["O", "2i", 0.4824, 0.7608, 0.4876]], "relaxed_in": "r²SCAN+U (U = 1 eV on Np and 1 eV on Pu)", "starting_structure": "a calculated one from the Alexandria database"}, "values": {"curie_temperature_K": null}, "ground_state": {"method": "r²SCAN+U", "program": "dft", "energy_above_hull_meV_per_atom": 16, "magnetic_order": "ferromagnetic"}, "notes_on_the_results": {"notes": ["They are fitted to E = −Σ J e·e over pairs of unit vectors, so a positive J favours parallel spins. There are 12 couplings, out to 7.6 Å, which take in those of longer bonds. Of the couplings, 5 are too small to tell from none, and taken as none. The fit has no separate term for 8 bonds within that reach, the shortest at 5.36 Å, so their couplings are either missing or taken in by others. The model lacks a coupling between spins two steps apart along a row of neighbours, at 7.6 Å, which no order in a merely doubled cell can show. The fit misses the energies by 0.14 meV per spin, where those energies span 27 meV per spin. The spins are Np 2.0 and Pu 3.0 μB, by the orders' net moments. Spin–orbit coupling is left out, and the functional describes the f moments of Np and Pu badly, so what follows may be far from the truth.", "The chief couplings in meV, each with the first atom's number of such neighbours: Np–Pu +7.99 (2 at 3.78 Å), +0.37 (2 at 6.36 Å); Np–Np +3.71 (2 at 3.79 Å), +0.28 (2 at 6.39 Å), +0.41 (2 at 7.57 Å); Pu–Pu +5.94 (2 at 3.79 Å), +0.27 (2 at 6.39 Å).", "All of one atom's couplings add up to: Np +25.5, Pu +29.1 meV.", "In the model this order is stable against every small turn, so no spiral, canting or other order lies lower. But the coupling that the model lacks, two steps along a row, can turn such an order into a spiral, and usually lowers the ordering temperature. So a spiral isn't ruled out for the crystal.", "In a classical Monte Carlo (UppASD) it orders at 64 K, against 106 K in mean field. The Curie–Weiss temperature is +103 K for these classical spins.", "Magnons, by UppASD's linear spin-wave theory without anisotropy: their band is 44 meV wide, and the stiffness D of ħω = Dq² is 44 meV Å², the geometric mean of three principal values that run from 14 to 100. That is an exchange stiffness A of 0.58 pJ/m.", "With the same couplings, quantum spins that all had one S would have mean-field and Curie–Weiss temperatures (S + 1)/S times as large as these classical ones. But the model's moments differ in size, and if the real spins do too, no such factor holds.", "The remaining notes are on the crystal's structure and ground state.", "The crystal's relaxation began in space group Pmmm with 12 atoms in the primitive cell, and didn't keep that symmetry."]}, "run_times": {"this_property": ["r²SCAN+U single point, 22 runs (spin-polarised): from 20 s (12 atoms, 120 k-points) to 93 s (24 atoms, 72 k-points) on 16 vCPUs, summing to 23 min.", "UppASD, classical Heisenberg Monte Carlo temperature scan with the model's ground state and spin waves (2 spins and 9 couplings per cell, supercells of some thousands of spins): 18 s on 16 vCPUs (AMD EPYC).", "Together these used 6.3 vCPU-hours."]}}